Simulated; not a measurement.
{"molecule": "Hf(NEt2)", "what": "How (diethylamido)hafnium ionises, takes up an electron and breaks into ions, in the gas", "formula": "C4H10HfN", "ligands": {"NEt2": "diethylamido"}, "about": "Each species is calculated as one molecule in vacuum, in its lowest form found. Molecules are chosen to fill series, and some have never been made.", "series": ["The ions of M(NEt2), in the gas", "The ions of HfX, in the gas", "The ions of HfClₙ(NEt2), in the gas", "The ions of Hf(NEt2)ₙ, in the gas", "Ions by the loss of NEt2 from M(NEt2), in the gas", "Ions by the loss of X from HfX, in the gas", "Ions by the loss of NEt2 from HfClₙ(NEt2), in the gas", "Ions by the loss of NEt2 from Hf(NEt2)ₙ, in the gas"], "method": {"program": "PySCF 2.15.1, with density fitting. Our own code converges most of its orbitals, by direct minimisation, moves the atoms, and does some of its sums in a faster order.", "structures": "Relaxed in ωB97X-D3(BJ) and def2-TZVP (def2-SVP on C and H past 12 atoms), with core potentials beyond Kr, and with diffuse s and p functions for an anion. Differences of its forces gave the harmonic vibrations. Hirshfeld's charges and spins rest on spherical, spin-restricted Hartree–Fock atoms in their ground configurations, with fractional fillings.", "search": "A neutral's shapes, conformers and spins were searched with the learned potential OrbMol-v2, and then with DFT. Each ion was relaxed in its likely spins, first in def2-SVP, from the neutral's structure, from forms that the potential proposed and, with up to 8 atoms, from stretched and bent ones. It's the lowest form that any start reached, even if its bonds changed. Other isomers weren't searched for, and may lie lower.", "energies": "Differences of single points on those structures, with all electrons and scalar relativity (X2C), in x2c-TZVPPall with diffuse s, p and d functions (on H, x2c-TZVPall with a diffuse s). Each electronic state is the lowest found in ωB97X-D3(BJ), and the other methods start from it. Open shells are unrestricted, and so is a singlet where that was found to lower it. The main method is ωB97M-V, whose VV10 term is added after convergence, and B2GP-PLYP is a double hybrid. Each species has the spin that is lowest in ωB97M-V, unless all three other functionals put another lower. PBE0, and r²SCAN more so, tend to spread a hole or an extra electron too widely, which makes such ions too stable. An anion counts only if it holds its electron, in ωB97M-V and at its own structure, since the energy of one that doesn't depends on the basis.", "CCSD(T)": "On BHandHLYP's determinant of the same state, in x2c-QZVPPall with diffuse s to f functions (on H, x2c-TZVPPall with diffuse s and p). The empty orbitals are cut to the natural ones with fillings over about 10⁻⁴, and MP2 adds the rest. The valence is correlated, with the outer core of groups 1 to 12 and the filled d shell of groups 13 and 14. It isn't extrapolated to a complete basis.", "shared_terms": "Every method's value includes the same spin–orbit shift, from two-component X2C with Boettger's screening, in a split-valence basis, with 30% exact and 70% non-collinear Slater exchange, whose spin part is scaled where a transition metal's spin would otherwise change. In tests that scaling itself lowered a state by up to 0.14 eV (2% of an ionisation energy), and which states had it isn't recorded. The shift can also miss much of a degenerate level's lowering, which matters most in small radicals of heavy metals. Adiabatic values and thresholds are for 0 K, with the same unscaled zero-point energies. Vertical ones have none. An affinity is positive where the anion lies below the neutral.", "neutrals_whose_search_was_refined_in_PBE0-D3(BJ)_in_dft": ["NEt2"]}, "checks_against_measurements": ["On 24 measured vertical ionisation energies of transition metals' compounds (d⁰ and d¹⁰ halides and oxides, metallocenes and two carbonyls), ωB97M-V is off by a mean of 0.22 eV (2.3%), which passes the limit of 5% that was set beforehand, as do its trends. It had no case like this one, so this counts as unchecked.", "On 23 measured adiabatic ionisation energies of transition metals' compounds (small oxides, carbonyls, Cp compounds and three monofluorides), ωB97M-V is off by a mean of 0.22 eV (2.9%), which passes the limit of 5% that was set beforehand, as do its trends. It had no case like this one, so this counts as unchecked.", "On 16 measured thresholds of dissociative ionisation (of halomethanes, three hydrides and three carbonyls), ωB97M-V is off by a mean of 0.25 eV (2.1%), which passes the limit of 3% that was set beforehand, as do its trends. It had no case like this one, so this counts as unchecked.", "Vertical affinities and the other thresholds have no check of their own."], "check_of_the_search": "120 of these molecules, of up to 25 atoms, were drawn at random and calculated again from other starts, with twice the search. Of 63 main-group ones, 59 kept their ionisation energies and adiabatic affinity within 0.05 eV (about 0.5% of an ionisation energy), and in 1 a value changed by over 0.2 eV or only one search found the ion. Of 57 with a transition metal, 54 kept their ionisation energies and adiabatic affinity within 0.05 eV (about 0.5% of an ionisation energy), and in none a value changed by over 0.2 eV or only one search found the ion.", "check_in_a_second_code": "Psi4 1.11 repeated ωB97M-V's single points for 56 small molecules drawn at random, from its own first guess and with no search for the electronic state. Of 99 adiabatic ionisation energies and affinities, 88 agree within 0.02 eV (about 0.2% of an ionisation energy, or 1% of an affinity), and 9 differ by over 0.1 eV. In 8 of those Psi4's total energies are the higher, as they would be if it stopped in a higher state. The median difference is 0.3 meV. ", "doubts": ["One determinant may give only part of the spin–orbit lowering of the free Hf, so thresholds that produce it may be too high.", "One determinant may give only part of the spin–orbit lowering of the free Hf⁺, so thresholds that produce it may be too high.", "Some of these results are doubtful; see the notes after them."], "ionisation": {"vertical_ionisation_energy": {"eV": {"ωB97M-V": 5.91, "PBE0-D3(BJ)": 5.88, "r²SCAN-D4": 5.85, "B2GP-PLYP-D3(BJ)": 5.86, "CCSD(T)": 5.91}, "agreement": "They agree on its sign, and span 0.06 eV (1% of ωB97M-V's).", "of_which_eV": {"spin–orbit": 0.1}}, "adiabatic_ionisation_energy": {"eV": {"ωB97M-V": 5.75, "PBE0-D3(BJ)": 5.72, "r²SCAN-D4": 5.7, "B2GP-PLYP-D3(BJ)": 5.66, "CCSD(T)": 5.82}, "agreement": "They agree on its sign, and span 0.16 eV (3% of ωB97M-V's).", "of_which_eV": {"zero-point": 0.01, "spin–orbit": 0.09}}, "the_ion's_relaxation_from_the_neutral's_structure_in_ωB97M-V_eV": -0.15, "the_orbital_that_is_emptied_in_ωB97M-V": {"percent_on": {"Hf 5d": 89, "beyond the free atoms' filled and partly filled shells": 8}, "rms_radius_Å": 1.4, "note": "One of the two states is a broken-symmetry singlet, which can make this orbital too local.", "without_that_electron_it_is_a": "singlet"}}, "attachment": {"notes": ["At the neutral's structure, Hf(NEt2)⁻ isn't bound in these calculations, so no vertical affinity is given.", "The lowest form found of Hf(NEt2)⁻ doesn't hold its electron in ωB97M-V."]}, "breaking": {"a_threshold_is": "The least energy that an electron has to bring, for two parts at rest in their lowest forms. An ion can appear later than that, since no barrier or rate of breaking is calculated, and attachment happens only at the molecule's resonances, which aren't calculated either. A negative threshold means that the step gives out energy. To break a bond into neutrals or an ion pair, an electron usually has to excite the molecule first, which can take several eV more than the energy given. Only the breaks that are listed were calculated, and another, such as one within a ligand or the loss of H2 or HX, may need less.", "breaks": [{"parts": [{"species": "Hf", "name": "hafnium atom", "spins": {"Hf": "triplet", "Hf⁺": "doublet"}, "in_ωB97M-V_eV": {"adiabatic ionisation energy": 6.46}, "notes": ["No form of Hf⁻ was found that holds its electron and lies less than 1 eV above Hf, in ωB97X-D3(BJ) and without zero-point energy."]}, {"species": "NEt2", "name": "diethylaminyl radical", "spins": {"NEt2": "doublet", "NEt2⁺": "singlet", "NEt2⁻": "singlet"}, "in_ωB97M-V_eV": {"adiabatic ionisation energy, to NEt2⁺ (rearranged)": 5.09, "adiabatic electron affinity": 0.66}, "notes": ["NEt2⁺ has 1 stretched or broken C–H bond (1.97 Å) and 1 new N–H contact at a bonding distance (1.02 Å).", "In the search's def2-SVP, the lowest form with the neutral's bonds is a triplet 3.6 eV higher, which may not be a minimum."]}], "thresholds": [{"bond dissociation energy at 0 K": "Hf(NEt2) → Hf + NEt2", "eV": {"ωB97M-V": 3.82, "PBE0-D3(BJ)": 3.84, "r²SCAN-D4": 3.8, "B2GP-PLYP-D3(BJ)": 4.01, "CCSD(T)": 3.99}, "agreement": "They agree on its sign, and span 0.21 eV (5% of ωB97M-V's).", "of_which_eV": {"zero-point": -0.1, "spin–orbit": 0.01}}, {"dissociative ionisation": "e⁻ + Hf(NEt2) → Hf⁺ + NEt2 + 2 e⁻", "eV": {"ωB97M-V": 10.28, "PBE0-D3(BJ)": 10.42, "r²SCAN-D4": 10.35, "B2GP-PLYP-D3(BJ)": 10.51, "CCSD(T)": 10.42}, "agreement": "They agree on its sign, and span 0.23 eV (2% of ωB97M-V's).", "of_which_eV": {"zero-point": -0.1, "spin–orbit": -0.17}, "dissociation_energy_of_Hf(NEt2)⁺_into_these_in_ωB97M-V_eV": 4.52}, {"dissociative ionisation": "e⁻ + Hf(NEt2) → Hf + NEt2⁺ (rearranged) + 2 e⁻", "eV": {"ωB97M-V": 8.91, "PBE0-D3(BJ)": 9.01, "r²SCAN-D4": 9.06, "B2GP-PLYP-D3(BJ)": 9.08, "CCSD(T)": 9.11}, "agreement": "They agree on its sign, and span 0.20 eV (2% of ωB97M-V's).", "of_which_eV": {"zero-point": 0.03, "spin–orbit": 0.01}, "dissociation_energy_of_Hf(NEt2)⁺_into_these_in_ωB97M-V_eV": 3.16}, {"dissociative attachment": "e⁻ + Hf(NEt2) → Hf + NEt2⁻", "eV": {"ωB97M-V": 3.16, "PBE0-D3(BJ)": 3.26, "r²SCAN-D4": 3.2, "B2GP-PLYP-D3(BJ)": 3.34, "CCSD(T)": 3.26}, "agreement": "They agree on its sign, and span 0.18 eV (6% of ωB97M-V's).", "of_which_eV": {"zero-point": -0.18, "spin–orbit": 0.01}}, {"ion pair": "e⁻ + Hf(NEt2) → Hf⁺ + NEt2⁻ + e⁻", "eV": {"ωB97M-V": 9.62, "PBE0-D3(BJ)": 9.84, "r²SCAN-D4": 9.75, "B2GP-PLYP-D3(BJ)": 9.84, "CCSD(T)": 9.69}, "agreement": "They agree on its sign, and span 0.22 eV (2% of ωB97M-V's).", "of_which_eV": {"zero-point": -0.18, "spin–orbit": -0.17}}]}], "notes": ["In ωB97M-V the lowest dissociative ionisation here is e⁻ + Hf(NEt2) → Hf + NEt2⁺ (rearranged) + 2 e⁻, at 8.91 eV. It's the lowest in the other methods too.", "Of the thresholds given, the lowest whose ion keeps its own bonds is e⁻ + Hf(NEt2) → Hf⁺ + NEt2 + 2 e⁻, at 10.28 eV."]}, "structures": [{"species": "Hf(NEt2)", "spin": "doublet", "⟨S²⟩_in_ωB97M-V": 0.76, "spins_relaxed": ["doublet", "quartet"], "starts_relaxed": {"by the learned potential": 66, "by DFT": 6}, "in_ωB97X-D3(BJ)": {"parts": [{"part": "Hf", "count": 1, "Hirshfeld_charge_e": 0.12, "Hirshfeld_spin": 0.98}, {"part": "NEt2", "count": 1, "distances_Å": {"Hf–N": 1.986}, "Hirshfeld_charge_e": -0.12, "Hirshfeld_spin": 0.02}], "zero_point_energy_eV": 3.779, "atoms_Å": "Hf 0.000 0.000 0.000; C -1.071 3.932 0.267; C 0.027 2.936 0.636; N -0.467 1.628 1.037; C -1.312 1.541 2.219; C -0.629 1.991 3.509; H -1.718 3.519 -0.524; H -1.706 4.176 1.133; H -0.632 4.874 -0.098; H 0.678 3.365 1.419; H 0.684 2.781 -0.242; H -2.250 2.107 2.070; H -1.619 0.482 2.323; H -0.373 3.062 3.481; H -1.293 1.832 4.373; H 0.300 1.423 3.672"}}, {"species": "Hf(NEt2)⁺", "spin": "singlet", "⟨S²⟩_in_ωB97M-V": 0.11, "spins_relaxed": ["singlet", "triplet"], "electronic_energies_of_other_low_spins_over_this_one_eV": {"triplet": {"ωB97M-V": 0.59, "PBE0-D3(BJ)": 0.28, "r²SCAN-D4": 0.17, "B2GP-PLYP-D3(BJ)": 0.49}}, "starts_relaxed": {"by the learned potential": 36, "by DFT": 6}, "in_ωB97X-D3(BJ)": {"parts": [{"part": "Hf", "count": 1, "Hirshfeld_charge_e": 0.8, "Hirshfeld_spin": 0.0}, {"part": "NEt2", "count": 1, "distances_Å": {"Hf–N": 1.903}, "Hirshfeld_charge_e": 0.2, "Hirshfeld_spin": 0.0}], "zero_point_energy_eV": 3.789, "atoms_Å": "Hf 0.000 0.000 0.000; C 1.516 3.304 1.204; C 0.256 2.678 0.623; N -0.135 1.410 1.272; C -0.549 1.468 2.676; C -1.035 0.113 3.166; H 1.368 3.605 2.251; H 2.364 2.603 1.160; H 1.782 4.206 0.634; H 0.417 2.477 -0.461; H -0.605 3.367 0.659; H 0.304 1.812 3.282; H -1.345 2.226 2.765; H -0.238 -0.649 3.109; H -1.343 0.179 4.219; H -1.908 -0.237 2.590"}}], "notes_on_the_results": {"doubts": ["In the reference determinant of CCSD(T), Hf(NEt2)⁺ is a mixture of spins (⟨S²⟩ is 0.47, against 0.00 for a pure singlet), which makes CCSD(T) less sure.", "In ωB97M-V, Hf⁺ is a mixture of spins (⟨S²⟩ is 0.91, against 0.75 for a pure doublet), and no energy is corrected for that.", "In the reference determinant of CCSD(T), Hf(NEt2)⁺ at the neutral's structure is a mixture of spins (⟨S²⟩ is 0.47, against 0.00 for a pure singlet), which makes CCSD(T) and B2GP-PLYP-D3(BJ) less sure."]}, "run_times": ["search over shapes, conformers and spins, with the learned potential OrbMol-v2 (16 atoms): 54 s on 4 vCPUs (AMD EPYC).", "ωB97X-D3(BJ) relaxations of a neutral species, with its vibrations, and its single points in four functionals and with spin–orbit coupling, and its ions at that structure, its Hartree–Fock orbitals and its dipole in small fields, in PySCF (16 atoms): 1,585 s on 8 vCPUs (Intel Xeon).", "CCSD(T) in a quadruple-zeta basis, in PySCF, 3 runs (16 atoms): 3,410 to 4,050 s each on 16 vCPUs (AMD EPYC).", "search over the ions' shapes, conformers and spins, with the learned potential OrbMol-v2, 2 runs (15 to 16 atoms): 84 to 168 s each on 4 vCPUs (AMD EPYC).", "ωB97X-D3(BJ) relaxations of a cation, with its vibrations, and its single points in four functionals and with spin–orbit coupling, in PySCF (16 atoms): 1,615 s on 8 vCPUs (AMD EPYC).", "ωB97X-D3(BJ) relaxations of an anion, in PySCF (16 atoms): 1,141 s on 8 vCPUs (AMD EPYC).", "ωB97X-D3(BJ) relaxations of a neutral species, with its vibrations, and its single points in four functionals and with spin–orbit coupling, and its ions at that structure, its Hartree–Fock orbitals and its dipole in small fields, in PySCF, 2 runs (1 to 15 atoms): 173 to 705 s each on 4 vCPUs (AMD EPYC).", "CCSD(T) in a quadruple-zeta basis, in PySCF, 2 runs (1 atoms): 49 to 58 s each on 4 vCPUs (AMD EPYC).", "ωB97X-D3(BJ) relaxations of a cation, with its vibrations, and its single points in four functionals and with spin–orbit coupling, in PySCF, 2 runs (1 to 15 atoms): 96 to 371 s each on 4 vCPUs (AMD EPYC).", "ωB97X-D3(BJ) relaxations of an anion, in PySCF (1 atoms): 20 s on 4 vCPUs (AMD EPYC).", "CCSD(T) in a quadruple-zeta basis, in PySCF, 6 runs (15 atoms): 184 to 854 s each on 8 vCPUs (AMD EPYC, Intel Xeon).", "ωB97X-D3(BJ) relaxations of an anion, with its vibrations, and its single points in four functionals and with spin–orbit coupling, in PySCF (15 atoms): 432 s on 4 vCPUs (AMD EPYC).", "a repeat of two charges' ωB97M-V single points, for the orbital between them, in PySCF (16 atoms): 269 s on 8 vCPUs (AMD EPYC)."]}